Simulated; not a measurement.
{"formula": "Y4MgCu", "space_group": "F-43m", "property": "magnetic moments under pressure", "method": {"name": "r²SCAN, from cells of slightly less and more volume with the shape and atoms relaxed, at 0 K", "program": "dft", "known_error": "In our tests of r²SCAN on three strongly magnetic metals, the net moment's fall with pressure was within 12% of the measured one in two of them, but three times too small in YFe₂, and in 29 crystals whose d ln m/d ln V was 1 or more, another meta-GGA found no magnetic order in half, and typically differed by a factor of two in the rest."}, "caution": "The crystal's structure or ground state is in some doubt; see the notes after the results.", "structure": {"cell": {"a": 13.852}, "sites": [["Y", "16e", 0.099, 0.099, 0.099], ["Y", "24f", 0.3149, 0, 0], ["Y", "24g", 0.5623, 0.25, 0.25], ["Mg", "16e", 0.3289, 0.3289, 0.3289], ["Cu", "16e", 0.8932, 0.8932, 0.8932]], "relaxed_in": "r²SCAN", "starting_structure": "a calculated one from the Alexandria database"}, "values": {"log_moment_slope_with_log_volume": 2.08, "hydrostatic_bulk_modulus_GPa": 48.4}, "ground_state": {"method": "r²SCAN", "program": "dft", "energy_above_hull_meV_per_atom": 7, "magnetic_order": "ferromagnetic"}, "notes_on_the_results": {"notes": ["With 2% less and more volume (steps of 0.02 in ln V), and the shape and atoms relaxed, in the same magnetic order, the pressure changes by +1.00 and −0.94 GPa, which is a bulk modulus of 48.4 GPa.", "The integral of the spin density's size, which is 0.19 μB per atom, changes by −4.60% when squeezed and by +3.73% when stretched, so d ln m/d ln V is 2.08. The net moment changes by −0.025 and +0.026 μB per formula unit.", "The remaining notes are on the crystal's structure and ground state.", "DFT often gives a metal weak moments that the real one lacks, so this one's may not be real."]}, "run_times": {"this_property": ["r²SCAN relaxation in a fixed cell, 3 runs (24 atoms, 5×5×5 k-mesh, spin-polarised): from 73 s to 2.3 min (both of those: 3 steps) on 16 vCPUs, summing to 4.8 min."]}}